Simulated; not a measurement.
{"formula": "TbMgNi", "space_group": "Cmcm", "property": "pair of antisites", "of": {"defect": "Mg and Tb on each other's sites", "charge": 0}, "method": {"name": "r²SCAN supercell, relaxed in a fixed cell", "program": "our DFT code", "known_error": "It wasn't checked against measurement; in our tests larger cells changed it by up to 0.52 eV, and may change it by more where the two atoms aren't neighbours or leave their sites."}, "notes": ["Two nearby atoms of unlike elements, from among Mg, Ni and Tb, were exchanged in a supercell of 54 atoms that repeats every 10.4 Å, and all atoms were relaxed in the fixed cell.", "The remaining notes are on the crystal's structure and ground state.", "Tb is calculated as trivalent, with its 4f electrons held in the core, so their moment and levels are left out. Its PAW file is pslibrary's, regenerated with an added f projector that was set by agreement with VASP."], "caution": "The crystal's structure or ground state is in some doubt; see the notes after the results.", "values": {"energy_to_exchange_two_nearby_atoms_eV": 1.11}, "structure": {"cell": {"a": 3.638, "b": 17.719, "c": 3.937}, "sites": [["Tb", "4c", 0, 0.0868, 0.25], ["Mg", "4c", 0, 0.2966, 0.25], ["Ni", "4c", 0, 0.4577, 0.25]], "relaxed_in": "r²SCAN", "starting_structure": "a calculated one from the Materials Project"}, "ground_state": {"method": "r²SCAN", "program": "our DFT code", "energy_above_hull_meV_per_atom": 0, "magnetic_order_without_4f_moments": "none"}, "notes_on_the_results": {"notes": ["The cheapest pair that stays exchanged is Mg–Tb (3.38 Å), whose exchange takes 1.11 eV.", "The mean distance to the atoms that were nearest to each site goes from 3.09 to 3.19 Å with Tb on Mg's site (4 Mg and 1 Ni, which end at 2.75 to 3.35 Å) and from 2.84 to 2.76 Å with Mg on Tb's site (6 Ni). Those atoms are each site's nearest before the swap, and needn't be so afterwards.", "A learned potential (PET-OMat) gave DFT its first guesses, and found no other low minimum by pushing the atoms around this pair, leaving aside any in which it goes back. Also relaxed: Mg–Tb (3.72 Å), 0.22 eV higher; Ni–Tb (4.90 Å), 2.94 eV higher. Part of that comparison is only on the relaxation's coarser k-points. Ni–Tb (2.79 Å) and Ni–Tb (2.92 Å) don't count, since on relaxing one of the two atoms goes back to its own site. A further pair was relaxed only with that potential, which puts Mg–Ni (2.85 Å) higher, though it can misrank them.", "The remaining notes are on the crystal's structure and ground state.", "Learned potentials relaxed some other structures of this formula and put them higher, and DFT didn't calculate them, so one may still be lower."]}, "run_times": {"this_property": ["The learned potential PET-OMat, relaxations of a supercell with an antisite pair, 2 runs (54 atoms): 27 s (5 defect positions) and 44 s (1 defect position) on 16 vCPUs.", "Our DFT code, r²SCAN relaxation in a fixed cell, 7 runs (54 atoms, 16 k-points): from 43 s (4 steps) to 4.6 min (18 steps) on 16 vCPUs (Intel Xeon), summing to 15 min.", "Our DFT code, r²SCAN single point, 13 runs: from 30 s (6 atoms, 1,152 k-points) to 7.4 min (54 atoms, 128 k-points) on 16 vCPUs (Intel Xeon), summing to 49 min.", "Our DFT code, r²SCAN single point (6 atoms, 144 k-points): 30 s on 4 vCPUs (Intel Xeon).", "Together these used 18 vCPU-hours.", "Its runs, timed or not, include those on the perfect crystal."]}}